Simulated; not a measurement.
{"formula": "Cu3AsSe4", "space_group": "I-42m", "property": "Seebeck coefficient against doping and temperature", "of": {"carriers": "electrons"}, "method": {"name": "Boltzmann equation at a constant relaxation time, on r²SCAN's bands with spin–orbit coupling", "program": "The DFT code and BoltzTraP2 26.3.1", "known_error": "In our tests on six undoped semimetals at 300 K, it had the wrong sign in four, and missed the measured coefficients by 9 to 177 μV/K. Our only test on a doped crystal whose bands overlap by over 0.1 eV in r²SCAN was Cu₃SbSe₄, which is really a semiconductor, and there it missed measured coefficients by up to 340 μV/K."}, "notes": ["BoltzTraP2 interpolated the bands from 696 k-points that symmetry leaves distinct, and misses further points near the edges by about 3 meV.", "Each mass is that of one parabolic band with as many electrons and the same conductivity or Seebeck coefficient. Those are of the electrons alone, and count the undoped crystal's own among them.", "The values without an axis are for grains of all orientations side by side.", "While one sign of carrier conducts, the coefficient depends on how the relaxation time changes with energy, and not on its length. The second set of values has scattering in proportion to the density of states, which in doped crystals missed measurements by more, nearly always falling short, and sometimes had the wrong sign. Among undoped semimetals it had the measured sign in CoSi, NbP, NbAs and TaAs, but on r²SCAN's bands not in Fe₂VAl.", "Doping only moves the Fermi level in the static crystal's bands, which is crude at 10²¹ per cm³. Phonon drag and polarons are left out, and whether the crystal can be so doped or so heated isn't calculated.", "The remaining notes are on the crystal's structure and ground state.", "r²SCAN puts Cu's and Ag's filled d levels too high, so such a compound's gap is typically 0.6 to 1.1 eV too narrow, and can close."], "caution": "Some of these results are doubtful; see the notes after them.", "structure": {"cell": {"a": 5.567, "c": 11.045}, "sites": [["Cu", "2a", 0, 0, 0], ["Cu", "4d", 0, 0.5, 0.25], ["As", "2b", 0, 0, 0.5], ["Se", "8i", 0.2463, 0.2463, 0.1289]], "relaxed_in": "r²SCAN", "starting_structure": "a calculated one from the Materials Project"}, "values": {"net_doping_per_cm3": [1e+18, 1e+19, 1e+20, 1e+21], "seebeck_coefficient_microvolt_per_K": {"300 K": [22, 22, 21, 6], "600 K": [35, 35, 34, 10], "900 K": [43, 43, 41, 18]}, "seebeck_coefficient_with_scattering_by_density_of_states_microvolt_per_K": {"300 K": [20, 20, 20, 7], "600 K": [25, 25, 25, 14], "900 K": [25, 25, 24, 19]}, "seebeck_coefficient_by_axis_microvolt_per_K": {"a": {"300 K": [15, 15, 14, -4], "600 K": [23, 23, 21, -5], "900 K": [28, 28, 26, 1]}, "c": {"300 K": [41, 41, 42, 50], "600 K": [69, 69, 70, 71], "900 K": [86, 86, 87, 84]}}, "conductivity_over_relaxation_time_1e18_per_ohm_m_s": {"300 K": [64, 64, 62, 52], "600 K": [67, 67, 66, 58], "900 K": [73, 73, 72, 64]}, "conductivity_over_relaxation_time_by_axis_1e18_per_ohm_m_s": {"a": {"300 K": [69, 69, 68, 63], "600 K": [74, 74, 73, 69], "900 K": [81, 81, 80, 77]}, "c": {"300 K": [53, 53, 50, 28], "600 K": [54, 54, 52, 34], "900 K": [57, 57, 55, 40]}}, "undoped_seebeck_coefficient_microvolt_per_K": {"300 K": 22, "600 K": 35, "900 K": 43}, "undoped_seebeck_coefficient_with_scattering_by_density_of_states_microvolt_per_K": {"300 K": 20, "600 K": 25, "900 K": 25}, "undoped_seebeck_coefficient_by_axis_microvolt_per_K": {"a": {"300 K": 15, "600 K": 23, "900 K": 28}, "c": {"300 K": 40, "600 K": 69, "900 K": 86}}, "undoped_conductivity_over_relaxation_time_1e18_per_ohm_m_s": {"300 K": 64, "600 K": 67, "900 K": 73}, "undoped_conductivity_over_relaxation_time_by_axis_1e18_per_ohm_m_s": {"a": {"300 K": 69, "600 K": 74, "900 K": 81}, "c": {"300 K": 53, "600 K": 54, "900 K": 57}}, "undoped_carriers_of_each_sign_per_cm3": {"300 K": 6.8e+20, "600 K": 7.7e+20, "900 K": 9.2e+20}, "fermi_level_above_the_conduction_band_bottom_eV": {"300 K": [0.3, 0.3, 0.31, 0.39], "600 K": [0.3, 0.3, 0.31, 0.39], "900 K": [0.3, 0.3, 0.31, 0.39]}, "conductivity_mass_in_electron_masses": {"300 K": [0.68, 0.68, 0.7, 0.9], "600 K": [0.75, 0.75, 0.77, 0.93], "900 K": [0.85, 0.85, 0.86, 1.0]}, "seebeck_mass_in_electron_masses": {"300 K": [0.7, 0.7, 0.71, 1.0], "600 K": [0.83, 0.83, 0.84, 1.1], "900 K": [0.92, 0.92, 0.93, 1.0]}, "overlap_of_these_bands_eV": 0.53}, "ground_state": {"method": "r²SCAN", "program": "dft", "energy_above_hull_meV_per_atom": 0, "magnetic_order": "none"}, "notes_on_the_results": {"notes": ["The undoped crystal's own electrons and holes change the coefficient by 10 μV/K or more up to 10²¹ per cm³ at 300 K, up to 10²¹ at 600 K and up to 10²¹ at 900 K, and the second set's often at heavier doping and lower temperature too. Those values, of which some even have their sign reversed, hang on the overlap, and on giving electrons and holes the same relaxation time. r²SCAN can close a real gap. HSE06 gives these bands no gap.", "The bands have an overlap of 0.53 eV, against an overlap of 0.51 eV without spin–orbit coupling. A narrow gap or an overlap can change much with the method, and these results with it.", "Within 0.3 eV of their bottom, the conduction bands have minima at a point near k = (0.54, 0.46, 0.06) (4 valleys, with one spin). Here k is in the reciprocal axes of the conventional cell. Valleys with a barrier of under 15 meV between them count as one. Where the coupling parts the spins, a valley that is named for a point may lie beside it.", "If the real crystal has a gap, even HSE06 may leave it too narrow or closed, since the structure was relaxed without one, which can move the bonds that set it.", "The undoped values hang on the overlap, and the coefficient above all on the assumption that electrons and holes have the same relaxation time.", "No doping that was calculated gives the coefficient the carriers' own sign, so they have no power factor.", "The remaining notes are on the crystal's structure and ground state.", "Learned potentials relaxed some other structures of this formula and put them higher, and DFT didn't calculate them, so one may still be lower."]}, "run_times": {"this_property": ["r²SCAN+SOC single point with band energies, 4 runs (8 atoms, 288 k-points): from 45 s (bands at 30 k-points) to 4.0 min (bands at 267 k-points) on 16 vCPUs, summing to 8.8 min.", "BoltzTraP2, band interpolation and Boltzmann transport (8 atoms, 14 bands, 696 irreducible k-points): 27 s on 4 vCPUs (AMD EPYC).", "BoltzTraP2, band interpolation and search for valleys (8 atoms, 14 bands, 696 irreducible k-points): 21 s on 4 vCPUs (AMD EPYC).", "Together these used 2.4 vCPU-hours."]}}